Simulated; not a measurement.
{"formula": "PbTiO3", "space_group": "P4mm", "property": "band gap under pressure", "method": {"name": "r²SCAN, from cells of slightly less and more volume with the shape and atoms relaxed, at 0 K", "program": "dft", "known_error": "In our tests of r²SCAN on nine mostly stiff crystals without moments, the gap's dE/d ln V was on average 1.0 eV from the measured one and its dE/dP 7 meV per GPa, though a soft crystal's error per GPa can be many times that."}, "notes": ["The slopes leave out spin–orbit coupling, which can change them.", "The remaining notes are on the crystal's structure and ground state.", "The gap in r²SCAN is typically 20 to 30% too narrow, by our tests."], "caution": "Some of these results are doubtful; see the notes after them.", "structure": {"cell": {"a": 3.842, "c": 4.486}, "sites": [["Pb", "1a", 0, 0, 0], ["Ti", "1b", 0.5, 0.5, 0.4515], ["O", "1b", 0.5, 0.5, 0.8396], ["O", "2c", 0.5, 0, 0.3486]], "relaxed_in": "r²SCAN", "starting_structure": "a measured one from the Crystallography Open Database"}, "values": {"gap_slope_with_pressure_meV_per_GPa": -50.9, "gap_slope_with_log_volume_eV": 2.1, "least_direct_gap_slope_with_log_volume_eV": null, "hydrostatic_bulk_modulus_GPa": 41.3}, "measured": ["Measured: bulk modulus 88 GPa (tetragonal perovskite, single crystal, Brillouin light scattering).", "Measured: bulk modulus 82.4 GPa (tetragonal perovskite, 298 K, Birch-Murnaghan fit with K0' fixed at 4, high-pressure X-ray diffraction)."], "ground_state": {"method": "r²SCAN", "program": "dft", "energy_above_hull_meV_per_atom": 0, "band_gap_eV": 2.15, "band_gap_with_spin_orbit_eV": 2.13, "magnetic_order": "none"}, "notes_on_the_results": {"notes": ["With 2% less and more volume (steps of 0.02 in ln V), and the shape and atoms relaxed, the pressure changes by +0.80 and −0.86 GPa, which is a bulk modulus of 41.3 GPa. Each 1% of volume changes a by −0.12% and c by 1.23%.", "The r²SCAN gap changes by −41 meV when squeezed and by +43 meV when stretched, so dE/d ln V is 2.10 eV and dE/dP is −50.9 meV per GPa.", "The least direct gap changes by −184 meV when squeezed and by +163 meV when stretched. Those make no single slope. The squeezed side alone gives a dE/d ln V of 9.22 eV and the stretched side 8.14, and neither counts as a result.", "The remaining notes are on the crystal's structure and ground state.", "Its cell's c ends 8% longer than in the measured structure from which it began, which is beyond the usual error."]}, "run_times": {"this_property": ["r²SCAN relaxation in a fixed cell, 5 runs (5 atoms, 588 k-points): from 14 s (1 step) to 57 s (6 steps) on 4 vCPUs (AMD EPYC), summing to 3.2 min.", "r²SCAN single point with band energies, 3 runs (5 atoms, 150 k-points): from 7 s (bands at 44 k-points) to 7 s (bands at 41 k-points) on 4 vCPUs (Intel Xeon), summing to 21 s.", "Together these used 14 vCPU-minutes."]}}